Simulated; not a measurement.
{"formula": "RuGe", "space_group": "P2_13", "property": "self-trapping of a carrier as a small polaron", "of": {"carrier": "hole"}, "method": {"name": "r²SCAN supercell at one k-point, searched from several distortions in PBEsol, with the carrier's self-interaction avoided by taking its energy from an orbital of the distorted, neutral cell and its forces from a run with a twentieth of it, and corrected for the cell's size", "program": "VASP 6.6.1, with our DFT code for the permittivities, and pydefect 0.10.1 for the correction", "known_error": "In 34 cases in oxides and halides, of which only three were free holes, it agreed with measurement on whether a carrier traps itself."}, "notes": ["The remaining notes are on the crystal's structure and ground state.", "In an intermetallic compound, boride, carbide or silicide of a transition metal, the gap in r²SCAN can be too wide as well as too narrow."], "caution": "Some of these results are doubtful; see the notes after them.", "structure": {"cell": {"a": 4.854}, "sites": [["Ru", "4a", 0.3727, 0.3727, 0.3727], ["Ge", "4a", 0.6639, 0.6639, 0.6639]], "relaxed_in": "r²SCAN", "starting_structure": "a calculated one from the Materials Project"}, "values": {"trapping_energy_eV": null}, "ground_state": {"method": "r²SCAN", "program": "our DFT code", "energy_above_hull_meV_per_atom": 7, "magnetic_order": "none"}, "notes_on_the_results": {"notes": ["The supercell has 64 atoms, and its images lie 9.7 Å apart. In that cell, at one mean-value k-point, away from Γ, VASP relaxed four starting distortions with PBEsol. In r²SCAN, at that k-point, the undistorted cell's highest filled orbital is 85% on Ru and 15% on Ge, counting only what lies within spheres about the atoms. The hole's level is the energy of the highest filled orbital of the distorted, neutral cell.", "Self-trapping energy: not settled, since from one starting structure its level reached the other band edge, which a semilocal gap puts too near, and the method can't follow it there.", "No starting structure that finished left the hole localised.", "The remaining notes are on the crystal's structure and ground state.", "Learned potentials relaxed some other structures of this formula and put them higher, and DFT didn't calculate them, so one may still be lower."]}, "run_times": {"this_property": ["Our DFT code, r²SCAN single point (8 atoms, 5×5×5 k-mesh): 4 s on 4 vCPUs (AMD EPYC 9R45).", "Our DFT code, r²SCAN DFPT permittivity and Born charges with their ground state (8 atoms, 5×5×5 k-mesh): 4.9 min on 4 vCPUs (AMD EPYC).", "Our DFT code, r²SCAN DFPT Γ-point phonons with their ground state (8 atoms, 5×5×5 k-mesh): 17 min on 4 vCPUs (AMD EPYC)."]}}